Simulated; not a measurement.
{"formula": "SiP", "space_group": "Cmc2_1", "property": "dielectric response", "method": {"name": "r²SCAN perturbation theory for the field, and r²SCAN+rVV10 finite displacements for the vibrations, at 0 K", "program": "dft", "known_error": "In our tests against measurements, in r²SCAN, electronic permittivities of main-group and closed-shell compounds were typically 4% too high (65 crystals), and static ones under 20 were 4% off (85, mostly measured at room temperature)."}, "notes": ["In our tests on crystals that have gaps under 1.5 eV and no Pb or Bi, the electronic permittivity was up to 40% off.", "The indices and the reflectance, at normal incidence, hold well below the gap and above the vibrations, and the polarisability is by Clausius and Mossotti's relation. A single permittivity is a mean over directions, and the single index and the reflectance follow from the mean electronic permittivity. The principal indices are listed lowest first, and the birefringence is their spread.", "Tensors have x along a and y in the plane of a and b, and a Born tensor is that of the atom at its site's listed position, with a row for each direction of the field. An element's sites are numbered in the structure's order.", "The listed frequencies are harmonic, at Γ and transverse, with each degenerate set given once. Stability away from Γ wasn't calculated.", "The static permittivity is for a cell that keeps its shape, so it leaves out any part from a piezoelectric strain.", "The remaining notes are on the crystal's structure and ground state.", "The gap in r²SCAN+rVV10 is typically 20 to 30% too narrow, by our tests."], "structure": {"cell": {"a": 3.518, "b": 20.508, "c": 13.829}, "sites": [["Si", "4a", 0, 0.0599, 0], ["Si", "4a", 0, 0.1707, 0.0416], ["Si", "4a", 0, 0.202, 0.6129], ["Si", "4a", 0, 0.205, 0.4438], ["Si", "4a", 0, 0.4326, 0.9288], ["Si", "4a", 0, 0.4356, 0.0981], ["P", "4a", 0, 0.0004, 0.6401], ["P", "4a", 0, 0.1138, 0.3521], ["P", "4a", 0, 0.2311, 0.9018], ["P", "4a", 0, 0.3106, 0.6423], ["P", "4a", 0, 0.3444, 0.1897], ["P", "4a", 0, 0.4589, 0.3993]], "relaxed_in": "r²SCAN+rVV10", "starting_structure": "a measured one from the Crystallography Open Database"}, "values": {"static_permittivity": 9.27, "electronic_permittivity": 8.45, "ionic_permittivity": 0.82, "refractive_index": 2.91, "principal_refractive_indices": [2.577, 3.002, 3.112], "birefringence": 0.536, "reflectance_below_the_gap": 0.238, "electronic_polarisability_Å3_per_formula_unit": 7.07, "static_permittivity_tensor": [[10.8, 0, 0], [0, 10.2, 0], [0, 0, 6.78]], "electronic_permittivity_tensor": [[9.69, 0, 0], [0, 9.01, 0], [0, 0, 6.64]], "born_charges_e": [{"site": "Si1", "mean": 1.23, "tensor": [[1.61, 0, 0], [0, 1.64, -0.09], [0, -0.07, 0.42]]}, {"site": "Si2", "mean": 1.24, "tensor": [[1.62, 0, 0], [0, 1.65, -0.09], [0, -0.08, 0.47]]}, {"site": "Si3", "mean": 1.22, "tensor": [[1.87, 0, 0], [0, 1.45, -0.19], [0, -0.24, 0.34]]}, {"site": "Si4", "mean": 1.21, "tensor": [[1.79, 0, 0], [0, 1.52, 0.44], [0, 0.4, 0.3]]}, {"site": "Si5", "mean": 1.23, "tensor": [[1.87, 0, 0], [0, 1.51, 0.18], [0, 0.31, 0.3]]}, {"site": "Si6", "mean": 1.21, "tensor": [[1.77, 0, 0], [0, 1.56, -0.43], [0, -0.46, 0.29]]}, {"site": "P1", "mean": -1.31, "tensor": [[-1.93, 0, 0], [0, -1.39, -0.39], [0, -0.17, -0.6]]}, {"site": "P2", "mean": -1.08, "tensor": [[-1.73, 0, 0], [0, -1.48, -0.05], [0, -0.01, -0.04]]}, {"site": "P3", "mean": -1.29, "tensor": [[-1.94, 0, 0], [0, -1.36, 0.42], [0, 0.22, -0.56]]}, {"site": "P4", "mean": -1.27, "tensor": [[-1.59, 0, 0], [0, -1.79, 0.13], [0, 0.06, -0.42]]}, {"site": "P5", "mean": -1.13, "tensor": [[-1.75, 0, 0], [0, -1.51, 0.05], [0, 0.07, -0.11]]}, {"site": "P6", "mean": -1.25, "tensor": [[-1.59, 0, 0], [0, -1.79, 0.13], [0, 0.03, -0.38]]}], "infrared_active_frequencies_cm-1": [41, 53, 100, 107, 114, 116, 122, 135, 143, 144, 148, 165, 170, 172, 176, 187, 190, 219, 232, 239, 245, 255, 262, 291, 297, 307, 308, 361, 362, 393, 395, 401, 401, 441, 442, 450, 458, 458, 458, 467, 468, 470, 470, 484, 484, 493, 493, 500, 502, 503, 504, 517, 517, 539, 543, 553, 553], "permittivity_that_each_adds": [0.0, 0.0, 0.0, 0.0, 0.0, 0.01, 0.0, 0.0, 0.0, 0.0, 0.0, 0.0, 0.0, 0.0, 0.0, 0.0, 0.0, 0.0, 0.01, 0.06, 0.0, 0.0, 0.0, 0.0, 0.01, 0.0, 0.0, 0.1, 0.0, 0.0, 0.0, 0.0, 0.03, 0.01, 0.0, 0.02, 0.0, 0.0, 0.0, 0.01, 0.12, 0.0, 0.34, 0.01, 0.01, 0.0, 0.0, 0.02, 0.01, 0.0, 0.0, 0.0, 0.0, 0.0, 0.04, 0.0, 0.0], "other_optical_frequencies_cm-1": [30, 114, 143, 147, 170, 176, 440, 443, 449, 458, 466, 471], "highest_polar_longitudinal_frequency_cm-1": 553}, "measured": ["The measured highest Raman-active phonon that isn't an LO mode is 554 cm⁻¹, by Raman scattering, on thin flakes (Xie et al., Nanoscale, 2023).", "A measured frequency includes anharmonicity, which a harmonic one leaves out, and a mode that the measurement doesn't see can lie higher."], "ground_state": {"method": "r²SCAN+rVV10", "program": "dft", "energy_above_hull_meV_per_atom": 0, "magnetic_order": "none"}, "notes_on_the_results": {"notes": ["Light that passes straight through the layers has indices of 3.002 and 3.112, which differ by 0.111.", "For a field straight across the layers the static permittivity is 6.78. Of the 0.82 that the ions add to the mean permittivity, 0.34 comes from the vibration at 470 cm⁻¹ (kinetic energy 52% Si and 48% P), 0.12 from that at 468 cm⁻¹ (66% Si and 34% P) and 0.10 from that at 361 cm⁻¹ (70% P and 30% Si). The polar vibrations' mean frequency, weighted by what each adds and taken over inverse squares, is 405 cm⁻¹. That leaves out those under 239 cm⁻¹, which together add only 0.03.", "The lowest optical vibration's kinetic energy is 52% P and 48% Si, and the highest one's 85% Si and 15% P."]}, "run_times": {"this_property": ["r²SCAN+rVV10 finite-difference Γ-point phonons with their ground state (24 atoms, 40 k-points): 4.5 min on 16 vCPUs (AMD EPYC).", "r²SCAN DFPT permittivity and Born charges with their ground state (24 atoms, 40 k-points, further k-points of its own for the field's response): 90 s on 16 vCPUs (AMD EPYC).", "Together these used 97 vCPU-minutes."]}}